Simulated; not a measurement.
{"series": "Ions by the loss of X from Zn(PH3)X2, in the gas", "what_changes": "the ligand X", "about": "These values are gathered from the members' own records, and the series may have further members that aren't given here. A pair of members is compared in the methods that have both. The methods disagree on it if two put it in opposite orders, each by more than any stated margin, and it's otherwise too close to tell if one is within that margin. Signs are counted likewise. A percentage is null where the mean size is within the margin. Agreement between methods doesn't show that they're right.", "quantities": [{"quantity": "the threshold at 0 K of dissociative attachment, with the electron on what is lost, in eV"}, {"quantity": "the threshold at 0 K of dissociative ionisation, in eV", "methods_and_checks": ["A threshold is the least energy that an electron has to bring for the parts at rest, with no barrier or resonance calculated, and a negative one means that the step gives out energy. Single points in PySCF, in a triple-zeta basis with diffuse functions (quadruple zeta for CCSD(T)), on ωB97X-D3(BJ) structures, with a shared spin–orbit shift and, unless the value is vertical, zero-point energy. A member may never have been made. Each ion has the lowest form that any start reached. Other isomers weren't searched for, and may lie lower. The check that follows covers only the members that are marked as within it. On 16 measured thresholds of dissociative ionisation (of halomethanes, three hydrides and three carbonyls), ωB97M-V is off by a mean of 0.25 eV (2.1%), which passes the limit of 3% that was set beforehand, as do its trends."], "members": [{"member": "e⁻ + ZnMe2(PH3) → ZnMe(PH3)⁺ + CH3 + 2 e⁻ (X = Me)", "ωB97M-V": 8.47, "PBE0-D3(BJ)": 8.33, "r²SCAN-D4": 8.28, "B2GP-PLYP-D3(BJ)": 8.3, "CCSD(T)": 8.48}, {"member": "e⁻ + ZnCl2(PH3) → ZnCl(PH3)⁺ + Cl + 2 e⁻ (X = Cl)", "ωB97M-V": 10.7, "PBE0-D3(BJ)": 10.66, "r²SCAN-D4": 10.75, "B2GP-PLYP-D3(BJ)": 10.6, "CCSD(T)": 10.7}], "agreement": {"margin": 0.05, "all methods": {"on_each_member's_sign": {"agree": 2, "disagree": 0}, "on_each_pair's_order": {"agree": 1, "disagree": 0}}, "PBE0-D3(BJ) against ωB97M-V": {"on_each_member's_sign": {"agree": 2, "disagree": 0}, "on_each_pair's_order": {"agree": 1, "disagree": 0}, "mean_difference": -0.09, "mean_absolute_difference_as_percent_of_the_mean_size": 0.9, "mean_absolute_difference_in_changes_between_members_as_percent_of_their_mean_size": 4.5}, "r²SCAN-D4 against ωB97M-V": {"on_each_member's_sign": {"agree": 2, "disagree": 0}, "on_each_pair's_order": {"agree": 1, "disagree": 0}, "mean_difference": -0.07, "mean_absolute_difference_as_percent_of_the_mean_size": 1.3, "mean_absolute_difference_in_changes_between_members_as_percent_of_their_mean_size": 10.8}, "B2GP-PLYP-D3(BJ) against ωB97M-V": {"on_each_member's_sign": {"agree": 2, "disagree": 0}, "on_each_pair's_order": {"agree": 1, "disagree": 0}, "mean_difference": -0.135, "mean_absolute_difference_as_percent_of_the_mean_size": 1.4, "mean_absolute_difference_in_changes_between_members_as_percent_of_their_mean_size": 3.1}, "CCSD(T) against ωB97M-V": {"on_each_member's_sign": {"agree": 2, "disagree": 0}, "on_each_pair's_order": {"agree": 1, "disagree": 0}, "mean_difference": 0.005, "mean_absolute_difference_as_percent_of_the_mean_size": 0.1, "mean_absolute_difference_in_changes_between_members_as_percent_of_their_mean_size": 0.4}}}, {"quantity": "the threshold at 0 K of dissociative attachment, with the electron on what remains, in eV"}]}